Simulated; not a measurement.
{"formula": "La2Pd3AgSn4", "space_group": "P-4m2", "property": "Bader charges", "method": {"name": "r²SCAN, with Bader's analysis of the density", "program": "our DFT code", "known_error": "In our tests on over 100 crystals, our DFT code's and VASP's mean charges of an element differed by 0.01 e in the median, and by about 0.3 e at most, in perchlorates, where our DFT code's match a calculation with all the electrons."}, "notes": ["Sites are numbered by element in the order of the structure's list, and are given only where an element's atoms differ by 0.05 e or more.", "A Bader charge is not an oxidation state: in a salt it's usually smaller, and in an alloy it also counts how the atoms share the space.", "Our own script averages the atoms' charges, and gives any maximum of the density on a bond between two like atoms of a non-metal or metalloid to those atoms.", "Electrons between the atoms, as in an electride, count as an atom's unless the density has a maximum there.", "The values leave out spin–orbit coupling."], "values": {"mean_charges_e": {"La": 1.59, "Pd": -0.96, "Ag": -0.48, "Sn": 0.05}, "charges_of_unlike_sites_e": {"Pd1": -0.8, "Pd2": -1.05, "Sn1": 0.17, "Sn2": 0.16, "Sn3": -0.07}, "mean_basin_volumes_Å3": {"La": 23.9, "Pd": 23.0, "Ag": 21.4, "Sn": 23.2}}, "structure": {"cell": {"a": 4.593, "c": 10.945}, "sites": [["La", "2g", 0, 0.5, 0.2465], ["Pd", "1a", 0, 0, 0], ["Pd", "2g", 0, 0.5, 0.6269], ["Ag", "1b", 0.5, 0.5, 0], ["Sn", "1c", 0.5, 0.5, 0.5], ["Sn", "1d", 0, 0, 0.5], ["Sn", "2g", 0, 0.5, 0.8661]], "relaxed_in": "r²SCAN", "starting_structure": "a calculated one from the Alexandria database"}, "ground_state": {"method": "r²SCAN", "program": "our DFT code", "energy_above_hull_meV_per_atom": 6, "magnetic_order": "none"}, "run_times": {"this_property": ["Our DFT code, r²SCAN single point with Bader charges (10 atoms, 384 k-points): 46 s on 4 vCPUs (AMD EPYC)."]}}